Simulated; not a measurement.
{"formula": "Li2UNpN4", "space_group": "I-4m2", "property": "electric field gradients and quadrupole couplings", "method": {"name": "r²SCAN", "program": "dft", "known_error": "In our tests on 74 crystals, none a known magnet or with a U, 83 quadrupole couplings lay typically 10% from the measured ones, but small ones can be far off, and in four salts with nearly degenerate d orbitals Fe's Mössbauer splittings were mostly 1.6 to 3 times too large."}, "notes": ["The gradients are for atoms at rest. Vzz is the tensor's principal value of largest size. A coupling is the size of eQVzz/h, for the isotope's tabulated quadrupole moment Q (Stone, IAEA, INDC(NDS)-0833, 2021). A site's number counts its element's sites in the structure's order.", "Spin–orbit coupling is left out, which can move the gradients at and beside U and Np. In our tests it moved some heavy elements' by next to nothing, and Bi's in Bi₂Se₃ by over half.", "The gradients are those of the magnetic state, whose order, uneven filling of the orbitals or slight distortion can give a site a gradient or an asymmetry that the structure's symmetry forbids. Where it makes a site's atoms differ, the largest is given. An NQR line leaves out the hyperfine field of that order, which would split it.", "The remaining notes are on the crystal's structure and ground state.", "A partly filled 5f shell has several states in r²SCAN, and a calculation can end in one that is up to 0.1 eV per atom above the lowest, with another gap and another ranking of the magnetic orders. In our tests against measurement, r²SCAN bound U₂N₃ too strongly, by 0.12 to 0.15 eV per atom, though it had UN's formation energy right.", "The ground state's moments on neptunium are the spins alone, without the orbital moments that spin–orbit coupling brings. The real moments on neptunium, and their order, may be quite different, or they may vanish.", "r²SCAN can choose the wrong magnetic order, or give one to a crystal that really has none."], "caution": "Some of these results are doubtful; see the notes after them.", "values": {"sites": {"Li1": {"Vzz_1e21_V_per_m2": 0.29, "asymmetry": 0.0, "isotope": "7Li", "quadrupole_coupling_size_MHz": 0.28, "highest_NQR_line_MHz": 0.14}, "Li2": {"Vzz_1e21_V_per_m2": 0.171, "asymmetry": 0.0, "isotope": "7Li", "quadrupole_coupling_size_MHz": 0.166, "highest_NQR_line_MHz": 0.083}, "U": {"Vzz_1e21_V_per_m2": null}, "Np": {"Vzz_1e21_V_per_m2": null}, "N1": {"Vzz_1e21_V_per_m2": 1.95, "asymmetry": 0.91, "Vzz_axis": "at right angles to c", "isotope": "14N", "quadrupole_coupling_size_MHz": 0.965, "highest_NQR_line_MHz": 0.944}, "N2": {"Vzz_1e21_V_per_m2": -1.92, "asymmetry": 0.41, "Vzz_axis": "at right angles to c (towards a neighbouring U)", "isotope": "14N", "quadrupole_coupling_size_MHz": 0.949, "highest_NQR_line_MHz": 0.809}}}, "structure": {"cell": {"a": 4.348, "c": 11.269}, "sites": [["Li", "2a", 0, 0, 0], ["Li", "2c", 0, 0.5, 0.25], ["U", "2b", 0, 0, 0.5], ["Np", "2d", 0, 0.5, 0.75], ["N", "4e", 0, 0, 0.3048], ["N", "4f", 0, 0.5, 0.532]], "relaxed_in": "r²SCAN", "starting_structure": "a calculated one from the Alexandria database"}, "ground_state": {"method": "r²SCAN", "program": "dft", "energy_above_hull_meV_per_atom": null, "magnetic_order": "ferromagnetic"}, "notes_on_the_results": {"notes": ["In 10²¹ V/m², Vzz comes out as −10.2 (asymmetry 0.00) at U and +2.56 (asymmetry 0.00) at Np. That isn't given as a value, since the f shell may be partly filled, and this calculation can't be relied on for which of its orbitals are filled.", "By Löwdin's projections, N1's p orbital along the axis of Vzz holds 1.39 electrons, and the two across it 1.34 each on average; N2's p orbital along the axis of Vzz holds 1.32 electrons, and the two across it 1.37 each on average. These counts move charge from anions to cations, so they compare only between sites with like neighbours, and to about 0.03 electron. In our tests an imbalance of under 0.2 electron followed the gradient poorly.", "Where the asymmetry is near 1, Vzz's sign and axis say little.", "The remaining notes are on the crystal's structure and ground state.", "r²SCAN puts the filled 5f levels of neptunium too high and the empty ones too low, so the real gap may be much wider than r²SCAN's. Spin–orbit coupling, which is left out, splits the 5f bands of uranium and neptunium, and may change the band gap markedly.", "The gap can differ in other magnetic orders that lie close in energy.", "The f electrons can settle in several states here, and a plain start needn't reach the lowest. So after a first relaxation and search of the magnetic orders, the DFT code searched for it, on coarse settings and with no symmetry imposed. The r²SCAN structure and order were then found again, starting from that search's orbitals. A lower state may still exist, as in a larger cell. The crystal isn't compared with competing phases, since their orbitals weren't searched in that way. The ground state wasn't run with spin–orbit coupling."]}, "run_times": {"this_property": ["r²SCAN single point with electric field gradients (8 atoms, 392 k-points, spin-polarised): 63 s on 4 vCPUs (Intel Xeon).", "r²SCAN single point (8 atoms, 392 k-points, spin-polarised): 50 s on 4 vCPUs (Intel Xeon).", "Together these used 7.5 vCPU-minutes."]}}